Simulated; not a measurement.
{"formula": "CuAu2Zn", "space_group": "P4/mmm", "property": "orbital make-up of the electronic states", "method": {"name": "r²SCAN, with Löwdin's projections of the states", "program": "our DFT code", "known_error": "In our tests on 61 crystals, our DFT code and VASP agreed within 0.05 eV on a centre and 1 point on a share nine times in ten, but another choice of orbitals often changes a share by 10 to 60% of itself, and typically moves a centre by 0.1 eV, or by 0.3 for an early metal's d and 0.7 for a metal's p."}, "notes": ["Our DFT code projects the states on free atoms' orbitals, made orthogonal by Löwdin's method, and our own script averages over energy, so counts and shares are approximate.", "A shell's centre is the mean energy of the middle 80% of its filled states, over all its element's atoms, and its marks are the means around their 10% and 90% points. Its count includes its share of the bonds, so a formally empty shell has one too.", "In our tests against measurement (in arXiv:1505.05245 and arXiv:2007.11150), r²SCAN put the d states of Zn and Cd 1.6 to 3.2 eV too high.", "Energies are from the Fermi level, and states are counted down to −12 eV, or −17 for Zn 3d. A shell may have gaps between its marks, so its centre is a mean and needn't be a level. Weight in a distant band can pull a mark far out, and the centre too.", "Densities of states are of both spins, and are converged to about 5%, except beside narrow peaks and in dips. Those at the Fermi level are averaged over about 0.1 eV, so beside a steep edge they take in its tail.", "These states are calculated without spin–orbit coupling, which would split Au 5d."], "caution": "Some of these results are doubtful; see the notes after them.", "values": {"filled_shells": {"Cu 3d": {"electrons_per_atom": 9.8, "centre_eV": -2.68, "lower_mark_eV": -4.6, "upper_mark_eV": -2.0}, "Au 5d": {"electrons_per_atom": 9.8, "centre_eV": -5.05, "lower_mark_eV": -6.9, "upper_mark_eV": -3.1}, "Zn 3d": {"electrons_per_atom": 10.0, "centre_eV": -7.84, "lower_mark_eV": -8.2, "upper_mark_eV": -6.6}}, "states_at_the_fermi_level_per_eV_per_atom": 0.29, "mean_states_per_eV_per_atom_in_ranges_from_the_fermi_level": {"−1.5 to 0 eV": 0.27, "−0.3 to 0 eV": 0.29, "0 to 0.3 eV": 0.28, "0 to 1.5 eV": 0.25}, "shares_at_the_fermi_level_percent": {"Au 5d": 14, "Cu 3d": 10, "the rest": 75}, "states_at_the_fermi_level_per_eV_per_atom_of_its_element": {"Cu 3d": 0.12, "Au 5d": 0.08, "Zn 3d": 0.005}}, "structure": {"cell": {"a": 4.152, "c": 3.491}, "sites": [["Cu", "1a", 0, 0, 0], ["Au", "2e", 0, 0.5, 0.5], ["Zn", "1c", 0.5, 0.5, 0]], "relaxed_in": "r²SCAN", "starting_structure": "a calculated one from the Open Quantum Materials Database"}, "ground_state": {"method": "r²SCAN", "program": "our DFT code", "energy_above_hull_meV_per_atom": 0, "magnetic_order": "none"}, "notes_on_the_results": {"notes": ["Within 1.5 eV of the Fermi level the density of states, per eV and atom and averaged over about 0.1 eV, is highest (0.34) at the lower end of that range. Within 1.5 eV of the Fermi level it is lowest (0.21) at the upper end of that range.", "The rest of the states lies in shells that aren't named, such as most elements' outer s, or in no orbital, as between the atoms. At the Fermi level it is so large that the named shells are a poor description. Most metals' empty p shells aren't projected on, so their neighbours' counts and shares take in part of that weight."]}, "run_times": {"this_property": ["Our DFT code, r²SCAN single point with density of states (4 atoms, 810 k-points, 4,864-point k-mesh for the density of states): 23 s on 4 vCPUs (AMD EPYC)."]}}